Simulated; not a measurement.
{"formula": "Bi2Sn3S6", "space_group": "C2/m", "property": "band gap under pressure", "method": {"name": "r²SCAN+rVV10, from cells of slightly less and more volume with the shape and atoms relaxed, at 0 K", "program": "dft", "known_error": "In our tests of r²SCAN on nine mostly stiff crystals without moments, the gap's dE/d ln V was on average 1.0 eV from the measured one and its dE/dP 7 meV per GPa, though a soft crystal's error per GPa can be many times that."}, "notes": ["The remaining notes are on the crystal's structure and ground state.", "The ground state's two gaps alone don't show whether spin–orbit coupling has inverted the bands.", "Without spin–orbit coupling, the gap in r²SCAN+rVV10 of a compound of Pb, Bi or Po can be far wider than the real one, as it is in PbTe and Bi₂Te₃.", "With spin–orbit coupling a gap in r²SCAN+rVV10 is usually too narrow, unless the bands are inverted, so it needn't be nearer the real one than the gap without."], "caution": "Some of these results are doubtful; see the notes after them.", "structure": {"cell": {"a": 13.348, "b": 4.039, "c": 20.783, "beta": 91.71}, "sites": [["Bi", "4i", 0.0964, 0, 0.132], ["Bi", "4i", 0.3565, 0, 0.4507], ["Sn", "4i", 0.0732, 0, 0.3689], ["Sn", "4i", 0.1894, 0, 0.7622], ["Sn", "4i", 0.3648, 0, 0.0487], ["S", "2a", 0, 0, 0], ["S", "2c", 0, 0, 0.5], ["S", "4i", 0.1753, 0, 0.2512], ["S", "4i", 0.252, 0, 0.8892], ["S", "4i", 0.271, 0, 0.5854], ["S", "4i", 0.4451, 0, 0.337], ["S", "4i", 0.4633, 0, 0.1592]], "relaxed_in": "r²SCAN+rVV10", "starting_structure": "a guess, made by putting other elements into another crystal's structure, and relaxing or resizing it with learned potentials"}, "values": {"gap_slope_with_pressure_meV_per_GPa": -68.8, "gap_slope_with_log_volume_eV": 2.51, "least_direct_gap_slope_with_log_volume_eV": 2.51, "hydrostatic_bulk_modulus_GPa": 36.5}, "ground_state": {"method": "r²SCAN+rVV10", "program": "dft", "energy_above_hull_meV_per_atom": 43, "band_gap_eV": 0.23, "band_gap_with_spin_orbit_eV": 0.06, "magnetic_order": "none"}, "notes_on_the_results": {"notes": ["With 1% less and more volume (steps of 0.01 in ln V), and the shape and atoms relaxed, the pressure changes by +0.39 and −0.35 GPa, which is a bulk modulus of 36.5 GPa. Each 1% of volume changes a by 0.43%, b by 0.16% and c by 0.41%, and the angles too.", "The r²SCAN+rVV10 gap changes by −27 meV when squeezed and by +24 meV when stretched, so dE/d ln V is 2.51 eV and dE/dP is −68.8 meV per GPa.", "The gap stays direct, so the least direct gap has nearly the same slope.", "Spin–orbit coupling more than halves the gap in r²SCAN+rVV10, so these values, which leave it out, may be far off."]}, "run_times": {"this_property": ["r²SCAN+rVV10 relaxation in a fixed cell, 9 runs (22 atoms, 80 k-points): from 18 s (1 step) to 78 s (8 steps) on 16 vCPUs (AMD EPYC), summing to 6.7 min.", "r²SCAN+rVV10 single point with band energies, 3 runs (22 atoms, 48 k-points, bands at 77 k-points): 22 to 29 s each on 16 vCPUs (AMD EPYC), summing to 78 s.", "Together these used 2.1 vCPU-hours."]}}